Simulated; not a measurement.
{"formula": "LaTi2Al20", "space_group": "Fd-3m", "property": "vacancy", "of": {"defect": "La vacancy", "charge": 0}, "method": {"name": "r²SCAN supercell, relaxed in a fixed cell", "program": "dft", "known_error": "In 25 pure metals the vacancy's energy was 0.3 eV from the measured one on average and up to 1.1 eV off; no alloy or metallic compound was checked, and of magnetic compounds only two oxides, whose O vacancies were 0.3 and 0.9 eV too high."}, "notes": ["It is in a supercell of 92 atoms that repeats every 10.4 Å.", "In the compound the chemical potential of La is at most its element's, and wherever it is lower, the vacancy costs less by as much."], "structure": {"origin_choice": 2, "cell": {"a": 14.653}, "sites": [["La", "8a", 0.125, 0.125, 0.125], ["Ti", "16d", 0.5, 0.5, 0.5], ["Al", "16c", 0, 0, 0], ["Al", "48f", 0.4873, 0.125, 0.125], ["Al", "96g", 0.0589, 0.0589, 0.3262]], "relaxed_in": "r²SCAN", "starting_structure": "a measured one from the Crystallography Open Database"}, "values": {"formation_energy_with_its_atom_put_in_its_element_eV": 3.12, "the_same_with_no_atom_moved_eV": 3.53, "element_as": "double hcp La (space group P6_3/mmc)", "change_of_net_moment_muB": 0.0}, "ground_state": {"method": "r²SCAN", "program": "dft", "energy_above_hull_meV_per_atom": 0, "magnetic_order": "none"}, "notes_on_the_results": {"notes": ["Relaxing moves the nearest atoms: 16 Al by 0.06 to 0.21 Å inwards.", "A learned potential (PET-OMat) gave DFT its first guess, and found no other low minimum by pushing the atoms around this vacancy."]}, "run_times": {"this_property": ["The learned potential PET-OMat, relaxations of a supercell with a vacancy (91 atoms, 1 defect position): 46 s on 16 vCPUs (AMD EPYC).", "r²SCAN relaxation in a fixed cell, 2 runs (18 k-points, 4 steps): 27 s (91 atoms) and 28 s (92 atoms) on 16 vCPUs (AMD EPYC).", "r²SCAN single point, 5 runs: from 18 s (46 atoms, 192 k-points) to 63 s (91 atoms, 96 k-points) on 16 vCPUs (AMD EPYC), summing to 3.1 min.", "r²SCAN single point (46 atoms, 36 k-points): 24 s on 4 vCPUs (AMD EPYC).", "Together these used 78 vCPU-minutes.", "Its runs, timed or not, include those on the perfect crystal, but not any shared ones behind its element's energy."]}}